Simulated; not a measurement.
{"formula": "Mg8Ir2Sn", "space_group": "Immm", "property": "optical response and colour of a metal", "method": {"name": "r²SCAN", "program": "dft", "known_error": "In our tests on 21 metals, its reflectance near 633 nm missed the measured one by 4 percentage points in the median, but by 19 to 28 in copper, TiN and AuAl₂, and in an earlier test by 38 in VN."}, "notes": ["The spectrum is that of independent particles, without local fields or spin–orbit coupling. The free electrons' damping isn't calculated, but taken as 0.1 eV. The transitions between bands are smeared by 0.1 eV, and their lifetimes, which would smooth peaks and dips, are left out.", "A reflectance is a flat surface's at normal incidence, and the colour is that of its mirror reflection in daylight. They and ε are means over polarisations. The film is free-standing and has that mean ε, and the sunlight is AM1.5G. The sphere is far smaller than the wavelength, and a value for a range is a mean over photon energy. The dip is the lowest clear local minimum from 390 to 750 nm, and its place is only rough.", "The lowest plasmon is taken as the first energy at which ε₁ rises through zero with an ε₂ under 2, or under 5 if that zero is sharp. The strongest peak of energy loss can lie far higher. Over 8 eV ε₁ often grazes zero, so the plasmon can be many eV wide, and another zero could have counted. Its energy hasn't been tested against measurement."], "structure": {"cell": {"a": 4.422, "b": 6.945, "c": 13.638}, "sites": [["Mg", "4g", 0, 0.3065, 0], ["Mg", "4i", 0, 0, 0.1651], ["Mg", "8l", 0, 0.2175, 0.3366], ["Ir", "4j", 0.5, 0, 0.3169], ["Sn", "2b", 0, 0.5, 0.5]], "relaxed_in": "r²SCAN", "starting_structure": "a calculated one from the Alexandria database"}, "values": {"unscreened_plasma_energy_of_free_electrons_eV": 3.85, "least_unscreened_plasma_energy_over_polarisations_eV": 3.12, "polarisation_of_plasmon_and_onset": "along a", "lowest_plasmon_eV": 13.34, "interband_onset_eV": null, "reflectance_percent": {"450 nm": 58, "550 nm": 54, "633 nm": 56, "650 nm": 57}, "permittivity_at_633_nm": {"ε1": -3.3, "ε2": 17}, "dip_in_reflectance": {"wavelength_nm": 560, "reflectance_percent": 54}, "interband_ε2": {"0.5 eV": 91, "0.75 eV": 61, "1 eV": 41, "1.25 eV": 29, "1.5 eV": 23, "2 eV": 16, "3 eV": 12, "5 eV": 5.8}, "plasmonic_quality_−ε1/ε2_at_633_nm": 0.2, "colour_CIELAB": {"L*": 79, "a*": 0, "b*": -3, "C*": 3}, "sunlight_absorbed_by_an_opaque_piece_percent": 37, "daylight_through_a_10_nm_film_percent": 24, "width_of_hyperbolic_range_eV": 0.0, "absorption_of_a_small_sphere_in_water_um2_per_um3": {"400 to 700 nm": 17, "700 to 1350 nm": 5.2}, "mean_interband_ε2_from_800_to_2500_nm": 46}, "ground_state": {"method": "r²SCAN", "program": "dft", "energy_above_hull_meV_per_atom": 48, "magnetic_order": "none"}, "notes_on_the_results": {"notes": ["The free electrons' plasma energy is 3.85 eV (4.3 along a, 4.0 along b and 3.1 along c). The plasmon is given for light polarised along a, where the crystal conducts best. That polarisation's ε₁ first rises through zero at 1.90 eV, but with an ε₂ of 18 that is too damped to count as a plasmon. The lowest zero that is sharp, or has little loss, is the plasmon at 13.34 eV.", "For light polarised along a, the ε₂ of the transitions between bands is already over 1 at 0.3 eV, the lowest energy that is looked at, so no onset is given. A clear window, in which it stays under 1 just above the plasmon, is looked for only where the plasmon lies under 5 eV.", "At 633 nm, by axis, ε is 0.72 + 19i along a, −2.9 + 17i along b and −7.7 + 14i along c. Depending on the polarisation, it reflects 52% along a, 55% along b and 61% along c, a contrast of 10 points by the unrounded values.", "The absorption of a small sphere of it in water has no strong, clear peak between 0.5 and 5 eV, but rises to 91 μm² per μm³ by 5 eV. The sphere's plasmon needs ε₁ near −3.5 and a small ε₂.", "From 1.91 eV to 2.35 eV, ε₁ is negative for one polarisation and positive for another, and that is the widest of several such stretches. But to count as hyperbolic it has to be larger in size than ε₂ in both, and no such range is 0.05 eV wide. Within that stretch it comes nearest at 2.24 eV, where ε is 3.2 + 22i along a, −3.1 + 17i along b and −3.5 + 15i along c."]}, "run_times": {"this_property": ["r²SCAN single point with independent-particle optics (11 atoms, 320 k-points, 160-point k-mesh for the optics, 137 bands, k·p interpolation between the k-points): 2.5 min on 4 vCPUs (Intel Xeon)."]}}